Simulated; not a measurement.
{"fragment": "AlCp", "formula": "AlC5H5", "abbreviations": {"Cp": "cyclopentadienyl, C5H5"}, "face": "η₂-CuAl(001)", "about": "Part of a network of reactions for the thermal atomic layer deposition of CuAl on itself. The slab was cut from the crystal at rev-vdW-DF2's lattice (a = 12.064, b = 4.085, c = 6.914 Å), and is 11.3 Å thick, with its lowest 70% of atoms held and Al and Cu outermost. That cell is monoclinic, with β = 124.9°. In rev-vdW-DF2 it had the lowest surface energy of 43 endings of 6 low-index faces that aren't polar, each in its smallest cell, at chemical potentials midway between those of the film's equilibria with its two neighbouring solids. In rev-vdW-DF2's tests of this slab with Cl, CO and an adatom, a finer k-mesh than the energies' moved an energy of adsorption by up to 0.02 eV (1.6%), a wider cell (where the site was the same) by 0.01 eV (1.1%), and more held layers by 0.05 eV (3.6%), where the percentages are of those energies' mean size. The film is taken to be this form of the crystal, though it may grow in another, or be amorphous.", "method": "Plane-wave PAW DFT. rev-vdW-DF2 made the structures and vibrations, from starts that learned potentials proposed, and r²SCAN+rVV10, optB88-vdW and RPBE are single points on those structures. optB88-vdW is close kin to rev-vdW-DF2, so their agreement shows little, and RPBE has no dispersion, so it binds large fragments too weakly. A star marks what is adsorbed. Each fragment is alone in its cell on a clean face, where a film that grows is crowded and rough. Energies are electronic, with no zero-point energy unless they say so. The slab is Al60Cu55, with its lowest 80 atoms held, in a cell of 1.23 nm² by 30 Å, with a dipole correction. Its k-mesh is 2×2 shifted for structures and 3×3 shifted for energies, which are extrapolated from a Gaussian smearing of 0.2 eV. Each energy had a search for lower electronic states. rev-vdW-DF2's also tested for a magnet, and the other methods have spin only where it found one. Free molecules and solids were relaxed in rev-vdW-DF2 too, in cells and meshes of their own, and each method has one cutoff for them and the slab. Atoms count as bonded within 1.22 times the sum of their covalent radii plus 0.1 Å, and hollows of different stacking aren't told apart. Wavenumbers are with the slab held still, so by the reduced mass the stretch of a bond to one of its atoms is too low, by up to about half where that atom is much the lighter.", "search": "The learned potential PET-MAD relaxed 112 starts, which were made by docking it at random sites. It then tried 96 changes to the lowest. Another learned potential relaxed 144 more starts. DFT relaxed 5 of the proposed structures.", "known_errors": ["Against 9 binding energies of H, O and small molecules on Ru, Rh and Ir, derived from measurements, the mean absolute error was 0.33 eV (29% of the mean size) in rev-vdW-DF2, 0.49 (43%) in r²SCAN+rVV10, 0.33 (29%) in optB88-vdW and 0.29 (25%) in RPBE. In rev-vdW-DF2, all of them were too strong. RPBE's error is mostly that of NH₃ and two alkanes, which it binds too weakly or not at all. In rev-vdW-DF2, 7 differences between them of over 0.2 eV (0.61 on average) were 25% off, and 100% had the right sign. So rev-vdW-DF2 missed our pass mark (0.2 eV and 25%, with differences under 50% off and 85% right in sign). Trends between faces are barely tested. No measured case had a halogen, a precursor or a large ligand, or was on Mo or a compound.", "In all 26 whole reactions that were checked against tabulated enthalpies (of metal halides, carbonyls and RuO₄), all four methods put the way from the gaseous precursor to the film too far uphill, by a mean 1.6 to 1.9 eV a molecule (47% to 57% of the mean size). Their spread doesn't show this error, and how it's shared among the steps is unknown.", "A random 75 early fragments were searched again, about three times as hard and from another seed. In rev-vdW-DF2 that found a state over 0.1 eV lower (3% of a mean formation energy) in 6 of them, by at most 0.8 eV. The larger ones among them had had about 50 to 65 starts on PET-MAD, where later ones have 112."], "adsorption_energy_eV": {"reaction": "AlCp(g) → Al(Cp)*", "rev-vdW-DF2": -1.3, "r²SCAN+rVV10": -1.39, "optB88-vdW": -1.35, "RPBE": -0.81, "range": "0.58 eV, 48% of their mean size (0.09 eV without RPBE)", "signs": "agree"}, "formation_energy_eV": {"reaction": "Al(solid) + 5 CH4(g) → Al(Cp)* + 7.5 H2(g)", "rev-vdW-DF2": 5.43, "r²SCAN+rVV10": 6.35, "optB88-vdW": 5.24, "RPBE": 6.41, "range": "1.17 eV, 20% of their mean size (1.11 eV without RPBE)", "signs": "agree"}, "desorption": {"about": "Whole, by detailed balance with an ideal gas, assuming that every collision sticks with no barrier, on 15 sites a nm². It may react sooner. The adsorbate's atoms vibrate harmonically on a rigid slab, with imaginary modes and those under 50 cm⁻¹ raised to that, which understates the entropy of what is loosely bound.", "°C": [200, 300, 400], "rev-vdW-DF2_zero_point_change_on_adsorbing_eV": 0.02, "free_energy_of_adsorption_at_10_Pa_eV": {"rev-vdW-DF2": [-0.13, 0.1, 0.32], "r²SCAN+rVV10": [-0.22, 0.0, 0.23], "optB88-vdW": [-0.18, 0.05, 0.27], "RPBE": [0.35, 0.58, 0.81]}, "log10_rate_constant_per_s": {"rev-vdW-DF2": [2.5, 4.7, 6.3], "r²SCAN+rVV10": [1.5, 3.9, 5.6], "optB88-vdW": [2.0, 4.3, 5.9], "RPBE": [7.7, 9.0, 9.9], "range": [6.2, 5.1, 4.3], "range_without_RPBE": [1.0, 0.8, 0.7]}}, "in_rev-vdW-DF2": {"bonded": "Al to 3 Al and 1 Cu", "bonds_to_the_slab_Å": {"Al1–Al(s)": [2.65, 2.82, 2.82], "Al1–Cu(s)": [2.98]}, "own_bonds_Å": {"Al1–C2": 2.48, "Al1–C4": 2.36, "C2–C4": 1.42, "Al1–C6": 2.22, "C4–C6": 1.43, "Al1–C8": 2.27, "C6–C8": 1.43, "Al1–C10": 2.43, "C2–C10": 1.42, "C8–C10": 1.42}, "bader_charge_e": 0.06, "bader_charges_e": {"Al1": 0.8, "C2": -0.13, "C4": -0.19, "C6": -0.27, "C8": -0.24, "C10": -0.15}, "work_function_eV": {"clean": 4.09, "with_it": 4.0}, "d_band_centre_of_the_bonded_atoms_when_clean_eV": -3.45, "largest_move_of_a_slab_atom_Å": 0.49, "wavenumbers_cm-1": "27 37 38 85 96 134 153 181 389 579 584 766 770 798 832 835 863 876 1001 1003 1050 1054 1118 1246 1337 1338 1419 1421 3128 3129 3142 3144 3154", "poses_and_their_eV_above_it_on_the_structures_mesh": [["Al to 3 Al and 1 Cu", 0.0], ["Al to 2 Al and 1 Cu", 0.13], ["Al to 1 Al and 1 Cu", 0.17]], "structure_Å": "Al1 0.00 0.00 1.90; C2 0.80 0.77 4.12; H3 1.57 1.53 4.24; C4 1.03 -0.61 3.93; H5 2.00 -1.10 3.91; C6 -0.23 -1.25 3.72; H7 -0.39 -2.31 3.56; C8 -1.24 -0.24 3.78; H9 -2.31 -0.40 3.66; C10 -0.59 1.01 4.03; H11 -1.09 1.97 4.08; Al(s) 1.04 1.76 0.22; Cu(s) -1.16 -1.98 -0.01; Al(s) -2.17 0.31 0.12; Al(s) 1.32 -1.75 0.12"}, "run_times": ["a search for a fragment's poses with the learned potential PET-MAD (126 atoms): 1,379 s on 16 vCPUs (Intel Xeon).", "relaxations with a learned potential, and not DFT (126 atoms): 24 s on one shared H100.", "rev-vdW-DF2 relaxation of a slab, 6 runs (115 to 126 atoms): 109 to 893 s each on 16 vCPUs (Intel Xeon).", "rev-vdW-DF2 single point on a slab, with a search for lower electronic states, 3 runs (115 to 126 atoms): 36 to 521 s each on 16 vCPUs (AMD EPYC).", "r²SCAN+rVV10 single point on a slab, with a search for lower electronic states, 2 runs (115 to 126 atoms): 228 to 252 s each on 16 vCPUs (AMD EPYC).", "optB88-vdW single point on a slab, with a search for lower electronic states, 2 runs (115 to 126 atoms): 135 to 285 s each on 16 vCPUs (Intel Xeon).", "RPBE single point on a slab, with a search for lower electronic states, 2 runs (115 to 126 atoms): 85 to 125 s each on 16 vCPUs (AMD EPYC, Intel Xeon).", "rev-vdW-DF2 force constants of an adsorbate by finite differences in the DFT code, 2 runs (126 atoms): 968 to 1,192 s each on 16 vCPUs (AMD EPYC, Intel Xeon)."]}